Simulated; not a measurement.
{"site": "a vacancy of O", "place": "6.1 Å into the amorphous SiO₂ from interface 1, amorphous Al₂O₃ under amorphous SiO₂", "stack": "amorphous Al₂O₃ on amorphous SiO₂", "model": "The clean cell has 235 atoms and is 11.0 × 11.0 Å in the plane. It repeats 11 Å of amorphous Al₂O₃ and 13 Å of amorphous SiO₂, with no vacuum. The periodic stack has 11 Å of amorphous Al₂O₃ and 13 Å of amorphous SiO₂, with two abrupt interfaces and no hydrogen. Both glasses were melted and quenched together, with walls to keep their cations from mixing, on the learned potential NEP89, and then annealed on the learned potential PET-MAD, while a restraint kept the layers from polarising along the normal. This one was chosen from 8 that r²SCAN relaxed, by their energies, gaps, built-in fields and odd coordinations. r²SCAN aged it by keeping whichever of 140 local disturbances lowered it, and relaxed its atoms and its period at a fixed area. It is one model of many possible local structures.", "method": "Plane-wave PAW DFT in our DFT code, with waves that fade out about a cutoff of 510 eV and end at 561, the one k-point (¼, ¼, ¼) and 0.01 eV of Gaussian smearing. A model of springs sketched routes for this step, with its possible partners and the sides from which they meet. PET-MAD and another learned potential followed those, and proposed 5 routes. The meta-GGA r²SCAN took a single point at each one's top, and relaxed the ends of each, with all atoms free in a fixed lattice. It ran a climbing-image nudged elastic band of five inner images on 1 of them. The screened hybrid HSE06 then relaxed that route's ends and band again. The values in the double range-separated hybrid HISS are single points on HSE06's structures. The values in r²SCAN+rVV10 and the GGA RPBE are single points on r²SCAN's structures. The periodic images of each stage's fitted dipole are removed by this study's own model of layered dielectrics. Every functional's start, top and end were solved with a search for lower electronic states. This is one step at one site of one model, and another mechanism can be lower. The energies have no vibrations, tunnelling or temperature.", "known_errors": "Against 10 measured activation energies of H₂'s reaction with dangling bonds and of the H's loss, with zero-point terms, HSE06 was 0.35 eV off on average (16% of their size). That missed our marks, but beat predicting no change between like cases. The others' mean misses were: HISS 0.36 eV (17%), r²SCAN 0.39 eV (18%). At the Si and Ge of a channel, its barriers counted from H₂ in the gas were on average 0.33 eV too low (21%), and its energies to free an H atom 0.48 eV too high (18%). Some of the measured barriers count from H₂ dissolved in the oxide, which could move that first error by 0.1 eV (6%) either way. Those are all in Si, SiGe, SiC or SiO₂, and no other material's, passivant's or step's energy was checked. In 162 cases drawn at random, a wider search from another seed found a top over 0.1 eV lower in r²SCAN for 11, by up to 1.05 eV (65% of its barrier). In 124 cases, VASP's r²SCAN barrier on the same structures differed by 0.01 eV on average (0.9%). A site alone was relaxed once from the clean stack's structure, with no search for lower forms. ", "notes": ["The path was begun for the named step, so a more direct one between these ends can be much lower.", "In HSE06 and r²SCAN the step between the relaxed ends differs from its name, as Si146–Si158 is parted at both ends.", "In HSE06 and r²SCAN an atom over 5 Å away moves by over 0.4 Å between the ends, so the energies may include a change in the stack itself."], "conventions": "The reaction energy is the end's less the start's. Each is this route's own local minimum, with the reactants or the products side by side, and their lowest form can lie well under it. Atoms keep their numbers in the clean stack, but for added ones and the site's own H, which follow those, and z runs across the layers. Each near atom is given in one periodic image, so a bond may cross the cell's edge. An IAO charge is an atom's charge in our DFT code's intrinsic atomic orbitals.", "bonds_in_HSE06": {"broken": ["H236–H237"], "formed": ["Si146–H236", "Si158–H237"]}, "barrier_eV": {"HSE06": 1.02, "HISS": 1.04, "r²SCAN": 1.02, "r²SCAN+rVV10": 1.03, "RPBE": 1.22}, "reverse_barrier_eV": {"HSE06": 4.02, "HISS": 4.29, "r²SCAN": 3.98, "r²SCAN+rVV10": 3.94, "RPBE": 3.77}, "reaction_energy_eV": {"HSE06": -3.0, "HISS": -3.25, "r²SCAN": -2.95, "r²SCAN+rVV10": -2.91, "RPBE": -2.54}, "eV over the neutral site alone and H₂ in the gas": {"start": {"HSE06": 0.01, "HISS": 0.0, "r²SCAN": -0.04, "r²SCAN+rVV10": -0.13, "RPBE": 0.14}, "top": {"HSE06": 1.03, "HISS": 1.03, "r²SCAN": 0.98, "r²SCAN+rVV10": 0.9, "RPBE": 1.36}, "end": {"HSE06": -2.99, "HISS": -3.25, "r²SCAN": -2.99, "r²SCAN+rVV10": -3.04, "RPBE": -2.4}}, "agreement_of_the_functionals": {"spread_of_the_barrier": "0.20 eV, or 20% of HSE06's barrier", "all_give_the_reaction_energy_one_sign": true}, "paths": {"HSE06": {"distance_along_it_angstrom": [0.0, 1.13, 1.76, 3.34, 4.55, 6.02, 7.56], "uncorrected_energy_eV": [0.0, 0.01, 0.03, 0.31, 1.02, -2.68, -3.0], "lengths_angstrom": {"Si146–Si158": [2.8, 2.81, 2.82, 2.88, 3.15, 3.7, 4.04], "Si146–H236": [4.01, 3.59, 3.51, 3.0, 2.39, 1.46, 1.46], "Si158–H237": [3.19, 3.22, 2.97, 2.47, 1.79, 1.46, 1.46], "H236–H237": [0.75, 0.74, 0.74, 0.75, 0.88, 1.94, 2.18]}}, "r²SCAN": {"distance_along_it_angstrom": [0.0, 1.07, 2.01, 3.32, 4.52, 6.12, 7.55], "uncorrected_energy_eV": [0.0, 0.01, 0.05, 0.31, 1.02, -2.74, -2.95], "lengths_angstrom": {"Si146–Si158": [2.82, 2.83, 2.84, 2.9, 3.16, 3.77, 4.03], "Si146–H236": [4.03, 3.58, 3.49, 3.0, 2.4, 1.46, 1.46], "Si158–H237": [3.22, 3.31, 2.94, 2.54, 1.81, 1.46, 1.46], "H236–H237": [0.74, 0.74, 0.74, 0.75, 0.89, 2.01, 2.2]}}}, "hydrogen's_vibrations_in_r²SCAN": {"moving_atoms_with_all_others_held": ["H236", "H237"], "harmonic_modes_per_cm": {"start": [112, 217, 251, 279, 310, 4391], "top": ["854i", 313, 888, 994, 1614, 2363], "end": [815, 819, 841, 904, 2291, 2312], "H₂ in the gas": [4437]}, "zero_point_energy_to_add_eV": {"barrier": {"H": 0.038, "D": 0.027}, "top_over_H₂_in_the_gas": {"H": 0.11, "D": 0.08}, "reverse_barrier": {"H": -0.112, "D": -0.079}, "reaction_energy": {"H": 0.15, "D": 0.106}}}, "rates": {"about": "Estimates as (kT/h) exp(−barrier/kT), with any zero-point term above, and with no entropy or tunnelling. They are for atoms that already lie as at that end, so the supply of a reactant isn't in them. A barrier under 0.15 eV has none, nor has a path with no top between its ends, or an end that is held or that lies over a dip. The isotope ratio is from the harmonic partition functions of the modes above. An error of 0.1 eV is a factor of 18 at 125 °C, and of 6 at 400 °C.", "forward at 125 °C": {"log10_per_second": {"HSE06": -0.5, "HISS": -0.7, "r²SCAN": -0.5, "r²SCAN+rVV10": -0.6, "RPBE": -3.0}, "spread_in_decades": 2.5, "rate_over_that_with_D_for_every_moving_H": 1.7}, "forward at 400 °C": {"log10_per_second": {"HSE06": 5.2, "HISS": 5.1, "r²SCAN": 5.2, "r²SCAN+rVV10": 5.2, "RPBE": 3.7}, "spread_in_decades": 1.5, "rate_over_that_with_D_for_every_moving_H": 1.8}, "reverse at 125 °C": {"log10_per_second": {"HSE06": -36.5, "HISS": -40.0, "r²SCAN": -36.0, "r²SCAN+rVV10": -35.5, "RPBE": -33.4}, "spread_in_decades": 6.6, "rate_over_that_with_D_for_every_moving_H": 2.5}, "reverse at 400 °C": {"log10_per_second": {"HSE06": -16.1, "HISS": -18.1, "r²SCAN": -15.8, "r²SCAN+rVV10": -15.5, "RPBE": -14.2}, "spread_in_decades": 3.9, "rate_over_that_with_D_for_every_moving_H": 1.8}}, "electrons_in_HSE06": {"gap of amorphous Al₂O₃, eV": 5.44, "start": {"iao_charges": {"H236": 0.0, "H237": 0.0, "Si158": 1.37, "Si146": 1.43}, "localised orbitals over the valence edge of amorphous Al₂O₃": [{"eV": 0.92, "spin": "both", "filling": 1.0, "largest_shares": {"Si158": 0.27, "Si146": 0.26, "O216": 0.12, "O222": 0.08}}, {"eV": 6.04, "spin": "both", "filling": 0.0, "largest_shares": {"Si158": 0.34, "Si146": 0.23, "O105": 0.08}}]}, "top": {"iao_charges": {"H236": 0.06, "H237": 0.0, "Si158": 1.62, "Si146": 1.17}, "localised orbitals over the valence edge of amorphous Al₂O₃": [{"eV": 2.55, "spin": "both", "filling": 1.0, "largest_shares": {"Si146": 0.35, "H236": 0.16, "H237": 0.12, "O222": 0.07}}, {"eV": 6.63, "spin": "both", "filling": 0.0, "largest_shares": {"Si158": 0.19, "H237": 0.18, "H236": 0.14, "Si146": 0.09}}]}, "end": {"iao_charges": {"H236": -0.19, "H237": -0.18, "Si158": 1.58, "Si146": 1.6}, "localised orbitals over the valence edge of amorphous Al₂O₃": [{"eV": -0.26, "spin": "both", "filling": 1.0, "largest_shares": {"H237": 0.16, "H236": 0.14, "O105": 0.09, "O222": 0.07}}]}}, "ends_in_HSE06": {"start": [{"atom": "H236", "bonds_angstrom": {"H237": 0.745}}, {"atom": "H237", "bonds_angstrom": {"H236": 0.745}}, {"atom": "Si158", "bonds_angstrom": {"O216": 1.61, "O119": 1.638, "O105": 1.718}, "bond_angles_degrees": [99.7, 101.2, 115.1]}, {"atom": "Si146", "bonds_angstrom": {"O222": 1.618, "O109": 1.628, "O78": 1.636}, "bond_angles_degrees": [98.8, 106.1, 107.3]}], "end": [{"atom": "H236", "bonds_angstrom": {"Si146": 1.463}}, {"atom": "H237", "bonds_angstrom": {"Si158": 1.46}}, {"atom": "Si158", "bonds_angstrom": {"H237": 1.46, "O216": 1.618, "O105": 1.64, "O119": 1.644}, "bond_angles_degrees": [107.2, 107.3, 109.1, 109.5, 111.0, 112.7]}, {"atom": "Si146", "bonds_angstrom": {"H236": 1.463, "O78": 1.604, "O222": 1.613, "O109": 1.629}, "bond_angles_degrees": [104.9, 108.2, 109.5, 110.4, 110.7, 113.0]}]}, "near_atoms_in_HSE06_angstrom": {"start": {"H237": [-2.0, -0.48, 0.5], "H236": [-1.9, 0.26, 0.45], "Si158": [1.08, -0.7, 1.31], "O105": [1.34, 0.96, 0.95], "O170": [0.13, -1.08, -2.48], "O119": [0.33, -0.56, 2.76], "O216": [2.59, -1.25, 1.37], "Si133": [-0.69, 0.13, -3.09], "O195": [-2.13, 0.38, -2.41], "Si146": [0.18, -3.17, 0.35], "O88": [-0.26, 2.04, 2.6], "Si160": [1.22, 2.29, 1.93], "Si157": [-0.47, 0.67, 3.46], "O222": [0.29, -3.29, -1.27], "Si131": [0.32, -2.69, -2.77], "O130": [-2.0, 0.22, 3.63], "O109": [-1.33, -3.61, 0.76], "Si165": [3.89, -1.82, 0.63], "O173": [4.46, -0.76, -0.45], "O187": [-3.48, 1.85, 2.25], "O117": [2.27, 2.23, 3.18], "O78": [0.99, -4.46, 0.95], "O215": [3.57, -3.16, -0.21], "O201": [-3.58, -2.71, 1.39], "Si137": [-3.49, 0.67, 3.36], "O198": [-4.29, -0.59, 2.77], "Si152": [-2.55, -3.91, 1.75], "O108": [-5.02, 1.22, 0.25], "O231": [-2.1, -3.83, 3.31], "Si138": [2.04, 5.34, 1.14]}, "top, those over 0.1 Å from the start": {"H237": [0.0, 0.0, 0.0], "H236": [0.0, -0.87, 0.12], "Si158": [1.13, -0.45, 1.31], "O105": [1.57, 1.14, 1.07], "O119": [0.29, -0.44, 2.69], "O216": [2.5, -1.25, 1.19], "Si146": [0.06, -3.25, 0.34], "O88": [-0.23, 2.14, 2.59], "Si160": [1.29, 2.43, 2.05], "Si157": [-0.48, 0.79, 3.47], "O222": [0.21, -3.45, -1.3], "O130": [-2.0, 0.35, 3.67], "O109": [-1.43, -3.91, 0.67], "O117": [2.28, 2.32, 3.33], "O201": [-3.66, -2.85, 1.33], "O198": [-4.15, -0.64, 2.65], "Si152": [-2.61, -4.05, 1.72]}, "end, those over 0.1 Å from the start": {"H237": [0.47, -0.4, 0.12], "H236": [-0.47, -2.28, 0.69], "Si158": [1.34, -0.08, 1.25], "O105": [1.82, 1.48, 1.08], "O170": [0.01, -1.22, -2.43], "O119": [0.53, -0.19, 2.68], "O216": [2.59, -1.12, 1.28], "Si146": [-0.24, -3.64, 0.19], "O88": [-0.17, 2.3, 2.57], "Si160": [1.35, 2.64, 2.11], "Si157": [-0.37, 0.94, 3.44], "O222": [0.04, -3.61, -1.4], "Si131": [0.2, -2.81, -2.8], "O130": [-1.88, 0.46, 3.61], "O109": [-1.54, -4.54, 0.59], "O173": [4.4, -0.75, -0.57], "O187": [-3.59, 1.87, 2.26], "O117": [2.32, 2.5, 3.39], "O78": [0.99, -4.3, 0.98], "O201": [-3.56, -3.06, 1.26], "Si137": [-3.42, 0.6, 3.25], "O198": [-3.84, -0.73, 2.46], "Si152": [-2.66, -4.35, 1.72], "O108": [-4.97, 1.12, 0.2], "O231": [-2.09, -4.02, 3.22], "Si138": [2.07, 5.56, 1.26]}}, "run_times": ["r²SCAN relaxation in our DFT code (235 atoms): 40 s on 16 vCPUs (AMD EPYC).", "r²SCAN single point with a search for lower states in our DFT code (235 atoms): 67 s on 16 vCPUs (AMD EPYC).", "sketches of the reaction's routes from a model of springs: 5 s on 2 vCPUs (Intel Xeon).", "searches for saddles and their ends with a learned potential, and not DFT (236 atoms): 99 s on one shared H100.", "r²SCAN single point in our DFT code, 5 runs (236 atoms): 27 to 58 s each on 16 vCPUs (AMD EPYC, AMD EPYC 9755, Intel Xeon 6975P-C).", "r²SCAN relaxation of a reaction's end in our DFT code, 10 runs (236 atoms): 63 to 288 s each on 16 vCPUs (AMD EPYC, AMD EPYC 9755, Intel Xeon, Intel Xeon 6975P-C).", "search of the reaction's routes with the learned potential PET-MAD (236 atoms): 1,204 s on 16 vCPUs (AMD EPYC).", "r²SCAN elastic band in our DFT code (236 atoms): 69 s on one H100.", "r²SCAN single point with a search for lower states in our DFT code, 4 runs (234 to 236 atoms): 11 to 13 s each on one H100.", "r²SCAN relaxation of a reaction's end in our DFT code (234 atoms): 10 s on one H100.", "HSE06 relaxation in our DFT code (235 atoms): 16 s on one H200.", "HSE06 single point with a search for lower states in our DFT code (235 atoms): 25 s on one H200.", "HSE06 relaxation of a reaction's end in our DFT code, 3 runs (234 to 236 atoms): 12 to 14 s each on one H100.", "HSE06 elastic band in our DFT code (236 atoms): 139 s on one H100.", "HSE06 single point with a search for lower states in our DFT code, 4 runs (234 to 236 atoms): 24 to 27 s each on one H100.", "HISS single point with a search for lower states in our DFT code, 4 runs (234 to 236 atoms): 39 to 43 s each on one H100.", "HISS single point with a search for lower states in our DFT code (235 atoms): 36 s on one H200.", "RPBE single point with a search for lower states in our DFT code, 4 runs (234 to 236 atoms): 9 s each on one H100.", "RPBE single point with a search for lower states in our DFT code (235 atoms): 105 s on 16 vCPUs (Intel Xeon).", "r²SCAN+rVV10 single point with a search for lower states in our DFT code, 4 runs (234 to 236 atoms): 10 to 13 s each on one H100.", "r²SCAN+rVV10 single point with a search for lower states in our DFT code (235 atoms): 94 s on 16 vCPUs (AMD EPYC).", "r²SCAN displacements of hydrogen in our DFT code, 3 runs (236 atoms): 168 to 490 s each on 16 vCPUs (AMD EPYC, Intel Xeon)."]}